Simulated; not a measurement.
{"material": "Re(0001) on LiCl(001) (rock salt structure)", "family": "metal films on oxides and halides", "design": {"metal": "Re(0001)", "substrate": "LiCl(001)"}, "interface": "Re(0001) on LiCl(001) (rock salt structure)", "metal_structure": "hcp", "model": "A clean film on a clean face, at 0 K. It is strained to a common cell with at least six of its atoms to a layer, and never to a smaller one or a multiple of that, even where the two lattices match, so it usually meets the face at many different sites. The work of adhesion is the work to part them, or twice the metal's surface energy if that is less. The contact angle follows from it by the Young–Dupré equation.", "method": "r²SCAN+rVV10 with PAW at 450 eV, in the DFT code. The learned potential PET-MAD searched for the face's reconstruction and the film's placing, and DFT relaxed the lowest that it found, with the ceramic's lower half held and the film's outer layers rigid. There is no dipole correction. Each material's crystal and surface energy, and an insulator's band edges, were calculated once beforehand, and aren't among this design's timed runs.", "check_against_measurements": {"summary": "The work of adhesion was compared with published wetting, mostly read at second hand (Harding 1970, Ogino 1973, Li 1992, Gladkikh 2015, and others). Nearly all is of liquid drops, whose works were divided by 0.78, the median ratio of the liquids' measured tensions to the calculated surface energies. On 46 pairs, changes were 0.73 J/m² off, against 0.84 for predicting none, but changes of substrate alone were no better than predicting none, and Fe, Co and Ni on silica came out about 1 J/m² too low. So the least change is supported only for a change of metal. A single contact angle, fitted to all pairs, does better, at 0.60. Pairs that reacted in the laboratory were left out, though some are allowed here, such as Ti on MgO. The angle was not scored, and the height and the barrier are unchecked. Three pairs that were found later, on Y₂O₃ and BaTiO₃, were missed by 0.4 to 0.6 J/m², and leave those figures nearly as they are. Only 16 of the listed crystals were compared, so the rest are unchecked, as are films of Sb, Bi and compounds.", "properties": {"work of adhesion": {"bar": "missed, with an error in a change of 0.73 J/m² where at most 0.45 was allowed, and 73% of signs right where 80% were needed", "least_change_taken_as_resolved": "0.8 J/m²"}}, "failed": {"a work of adhesion's change between two substrates": "an error in a change of 0.68 J/m², against a bar of 0.45 and 0.60 for predicting no change"}}, "work_of_adhesion_J_per_m2": 0.45, "work_to_part_J_per_m2": 0.45, "work_to_part_before_sides_relax_J_per_m2": 0.51, "work_to_part_by_PET_MAD_J_per_m2": 0.26, "given_back_as_sides_relax_J_per_m2": {"film": 0.03, "ceramic": 0.03}, "contact_angle_degrees": 149, "metal_surface_energy_J_per_m2": 3.21, "ceramic_surface_energy_mean_of_both_faces_J_per_m2": 0.29, "first_layer_above_highest_ceramic_atom_angstrom": 2.95, "first_layer_to_nearest_ceramic_atom": {"Re–Cl": {"least_angstrom": 2.94, "mean_angstrom": 3.36, "film_atoms": 12, "film_atoms_near_the_least": 5, "near_means_within_angstrom": 0.35}, "Re–Li": {"least_angstrom": 3.2, "mean_angstrom": 3.33, "film_atoms": 12, "film_atoms_near_the_least": 11, "near_means_within_angstrom": 0.35}}, "in_the_top_angstrom_of_a_cell_of_the_bare_face": "1 Cl and 1 Li", "area_angstrom2": 77.4, "film_principal_strains": [0.0261, -0.0418], "angle_as_laid_between_film_shortest_in_plane_bond_and_face_shortest_repeat_degrees": 0.0, "k_mesh": [3, 3, 1], "electron_barrier_with_HSE06_edges_eV": 3.85, "ceramic_HSE06_gap_on_its_mesh_eV": 7.91, "barrier_range_over_the_middle_atoms_eV": 0.18, "barrier_definition": "The bulk's HSE06 conduction edge, lined up on the electrostatic potential at the slab's middle atoms, less the slab's r²SCAN+rVV10 Fermi level. The range is the span of those atoms' line-ups. That span is between single sites of a thin, relaxed slab, and isn't the mean's error. In 173 test designs the innermost atoms alone moved the mean by at most about 0.25 eV.", "bulk_HSE06_and_r2SCAN_edges_seconds_on_16_CPUs": 10, "crystals": ["LiCl is indexed in Fm-3m, with a = 5.080 Å, as DFT relaxed it. It started from the Crystallography Open Database's entry 1010326, which PET-MAD relaxed first."], "structure_relaxed_by_PET_MAD": {"cell_angstrom": [[3.592, 7.184, 0.0], [-7.184, 7.184, 0.0], [0.0, 0.0, 28.317]], "elements": ["Cl", "Cl", "Cl", "Cl", "Cl", "Cl", "Li", "Li", "Li", "Li", "Li", "Li", "Cl", "Cl", "Cl", "Cl", "Cl", "Cl", "Li", "Li", "Li", "Li", "Li", "Li", "Cl", "Cl", "Cl", "Cl", "Cl", "Cl", "Li", "Li", "Li", "Li", "Li", "Li", "Cl", "Cl", "Cl", "Cl", "Cl", "Cl", "Li", "Li", "Li", "Li", "Li", "Li", "Re", "Re", "Re", "Re", "Re", "Re", "Re", "Re", "Re", "Re", "Re", "Re", "Re", "Re", "Re", "Re", "Re", "Re", "Re", "Re", "Re", "Re", "Re", "Re", "Re", "Re", "Re", "Re", "Re", "Re", "Re", "Re", "Re", "Re", "Re", "Re", "Re", "Re", "Re", "Re", "Re", "Re", "Re", "Re", "Re", "Re", "Re", "Re"], "positions_angstrom": [[-1.797, 5.385, 5.5], [-1.797, 8.977, 5.5], [-1.797, 12.569, 5.5], [-5.389, 8.977, 5.5], [1.795, 5.385, 5.5], [1.795, 8.977, 5.5], [-0.002, 10.773, 5.667], [-3.594, 7.181, 5.667], [-3.594, 10.773, 5.667], [3.59, 7.181, 5.667], [-0.002, 3.589, 5.667], [-0.002, 7.181, 5.667], [-3.592, 3.592, 8.105], [-3.592, 7.184, 8.105], [-3.592, 10.776, 8.105], [0.0, 0.0, 8.105], [0.0, 3.592, 8.105], [0.0, 7.184, 8.105], [-1.796, 5.388, 8.105], [-1.796, 8.98, 8.105], [-5.388, 5.388, 8.105], [-5.388, 8.98, 8.105], [1.796, 5.388, 8.105], [-1.796, 1.796, 8.105], [-1.808, 5.397, 10.706], [-1.79, 8.988, 10.72], [-5.392, 5.398, 10.776], [-5.358, 8.937, 10.827], [1.814, 5.376, 10.736], [-1.82, 1.768, 10.729], [-3.587, 3.637, 10.555], [-3.584, 7.155, 10.563], [-3.596, 10.795, 10.566], [-0.006, -0.029, 10.579], [-0.003, 3.604, 10.628], [-0.006, 7.137, 10.552], [-0.036, 10.795, 13.389], [-3.442, 7.134, 13.428], [-3.504, 10.804, 13.439], [3.457, 7.109, 13.46], [-0.035, 3.577, 13.152], [0.006, 7.167, 13.358], [-1.749, 5.37, 13.473], [-1.788, 8.984, 13.126], [-1.753, 12.543, 13.442], [-5.428, 9.061, 13.394], [1.682, 5.379, 13.405], [1.828, 8.992, 13.182], [-2.086, 18.582, 16.209], [-0.611, 16.183, 16.231], [0.856, 13.824, 16.1], [-4.739, 18.568, 16.182], [-3.283, 16.196, 16.232], [-1.806, 13.783, 16.235], [-0.269, 11.358, 16.094], [-5.983, 16.2, 16.22], [-4.465, 13.813, 16.1], [-2.985, 11.348, 16.096], [2.103, 16.176, 16.239], [-3.59, 21.004, 16.069], [-3.451, 19.405, 18.321], [-1.953, 17.004, 18.371], [-0.445, 14.587, 18.343], [1.031, 12.209, 18.272], [-4.654, 17.007, 18.359], [-3.156, 14.597, 18.347], [-1.646, 12.184, 18.302], [-0.16, 9.821, 18.352], [-5.842, 14.582, 18.292], [-0.74, 19.395, 18.286], [0.739, 17.006, 18.35], [2.245, 14.577, 18.306], [-2.071, 18.581, 20.592], [-0.575, 16.186, 20.592], [0.922, 13.792, 20.592], [-4.765, 18.581, 20.592], [-3.269, 16.186, 20.592], [-1.772, 13.792, 20.592], [-0.275, 11.397, 20.592], [-5.963, 16.186, 20.592], [-4.466, 13.792, 20.592], [-2.969, 11.397, 20.592], [2.119, 16.186, 20.592], [-3.568, 20.976, 20.592], [-3.468, 19.379, 22.817], [-1.972, 16.985, 22.817], [-0.475, 14.59, 22.817], [1.022, 12.195, 22.817], [-4.666, 16.985, 22.817], [-3.169, 14.59, 22.817], [-1.672, 12.195, 22.817], [-0.176, 9.801, 22.817], [-5.863, 14.59, 22.817], [-0.774, 19.379, 22.817], [0.722, 16.985, 22.817], [2.219, 14.59, 22.817]]}, "structure_relaxed_by_DFT": {"cell_angstrom": [[3.592, 7.184, 0.0], [-7.184, 7.184, 0.0], [0.0, 0.0, 28.317]], "elements": ["Cl", "Cl", "Cl", "Cl", "Cl", "Cl", "Li", "Li", "Li", "Li", "Li", "Li", "Cl", "Cl", "Cl", "Cl", "Cl", "Cl", "Li", "Li", "Li", "Li", "Li", "Li", "Cl", "Cl", "Cl", "Cl", "Cl", "Cl", "Li", "Li", "Li", "Li", "Li", "Li", "Cl", "Cl", "Cl", "Cl", "Cl", "Cl", "Li", "Li", "Li", "Li", "Li", "Li", "Re", "Re", "Re", "Re", "Re", "Re", "Re", "Re", "Re", "Re", "Re", "Re", "Re", "Re", "Re", "Re", "Re", "Re", "Re", "Re", "Re", "Re", "Re", "Re", "Re", "Re", "Re", "Re", "Re", "Re", "Re", "Re", "Re", "Re", "Re", "Re", "Re", "Re", "Re", "Re", "Re", "Re", "Re", "Re", "Re", "Re", "Re", "Re"], "positions_angstrom": [[-1.797, 5.385, 5.5], [-1.797, 8.977, 5.5], [-1.797, 12.569, 5.5], [-5.389, 8.977, 5.5], [1.795, 5.385, 5.5], [1.795, 8.977, 5.5], [-0.002, 10.773, 5.667], [-3.594, 7.181, 5.667], [-3.594, 10.773, 5.667], [3.59, 7.181, 5.667], [-0.002, 3.589, 5.667], [-0.002, 7.181, 5.667], [-3.592, 3.592, 8.105], [-3.592, 7.184, 8.105], [-3.592, 10.776, 8.105], [0.0, 0.0, 8.105], [0.0, 3.592, 8.105], [0.0, 7.184, 8.105], [-1.796, 5.388, 8.105], [-1.796, 8.98, 8.105], [-5.388, 5.388, 8.105], [-5.388, 8.98, 8.105], [1.796, 5.388, 8.105], [-1.796, 1.796, 8.105], [-1.794, 5.394, 10.644], [-1.787, 8.984, 10.63], [-5.386, 5.393, 10.653], [-5.38, 8.978, 10.663], [1.799, 5.394, 10.64], [-1.806, 1.794, 10.646], [-3.587, 3.618, 10.627], [-3.589, 7.168, 10.644], [-3.587, 10.797, 10.642], [0.001, -0.011, 10.652], [0.002, 3.605, 10.623], [0.001, 7.168, 10.622], [-0.006, 10.781, 13.207], [-3.563, 7.181, 13.177], [-3.555, 10.796, 13.206], [3.555, 7.162, 13.199], [0.006, 3.615, 13.132], [-0.002, 7.191, 13.24], [-1.794, 5.403, 13.225], [-1.824, 8.99, 13.06], [-1.767, 12.537, 13.216], [-5.398, 8.994, 13.172], [1.782, 5.411, 13.175], [1.859, 9.003, 13.112], [-2.082, 18.59, 16.2], [-0.584, 16.179, 16.232], [0.892, 13.813, 16.178], [-4.762, 18.586, 16.198], [-3.275, 16.193, 16.221], [-1.785, 13.801, 16.211], [-0.27, 11.378, 16.143], [-5.969, 16.197, 16.242], [-4.458, 13.812, 16.149], [-2.984, 11.378, 16.138], [2.113, 16.189, 16.246], [-3.58, 20.998, 16.13], [-3.455, 19.403, 18.277], [-1.955, 17.004, 18.319], [-0.455, 14.601, 18.31], [1.031, 12.214, 18.273], [-4.649, 17.003, 18.317], [-3.155, 14.601, 18.293], [-1.659, 12.205, 18.259], [-0.161, 9.827, 18.308], [-5.845, 14.592, 18.277], [-0.759, 19.4, 18.257], [0.737, 17.012, 18.302], [2.241, 14.593, 18.286], [-2.082, 18.567, 20.596], [-0.586, 16.172, 20.596], [0.911, 13.777, 20.596], [-4.776, 18.567, 20.596], [-3.28, 16.172, 20.596], [-1.783, 13.777, 20.596], [-0.286, 11.383, 20.596], [-5.974, 16.172, 20.596], [-4.477, 13.777, 20.596], [-2.98, 11.383, 20.596], [2.108, 16.172, 20.596], [-3.579, 20.961, 20.596], [-3.479, 19.365, 22.821], [-1.983, 16.97, 22.821], [-0.486, 14.575, 22.821], [1.011, 12.181, 22.821], [-4.677, 16.97, 22.821], [-3.18, 14.575, 22.821], [-1.683, 12.181, 22.821], [-0.187, 9.786, 22.821], [-5.874, 14.575, 22.821], [-0.785, 19.365, 22.821], [0.711, 16.97, 22.821], [2.208, 14.575, 22.821]]}, "run_times": ["search of a film's placings with PET-MAD (96 atoms): 45 s on 16 vCPUs (Intel Xeon).", "r²SCAN+rVV10 relaxation of a slab, 5 runs (48 to 96 atoms): 38 to 174 s each on 16 vCPUs (AMD EPYC).", "r²SCAN+rVV10 levels of a slab (96 atoms): 85 s on 16 vCPUs (Intel Xeon)."]}